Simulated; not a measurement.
{"formula": "CuSeF", "space_group": "C2/m", "property": "electric field gradients and quadrupole couplings", "method": {"name": "r²SCAN+rVV10", "program": "dft", "known_error": "In our tests on 74 crystals, none a known magnet or with a U, 83 quadrupole couplings lay typically 10% from the measured ones, but small ones can be far off, and in four salts with nearly degenerate d orbitals Fe's Mössbauer splittings were mostly 1.6 to 3 times too large."}, "notes": ["The gradients are for atoms at rest. Vzz is the tensor's principal value of largest size. A coupling is the size of eQVzz/h, for the isotope's tabulated quadrupole moment Q (Stone, IAEA, INDC(NDS)-0833, 2021).", "The gradients are those of the magnetic state, whose order, uneven filling of the orbitals or slight distortion can give a site a gradient or an asymmetry that the structure's symmetry forbids. Where it makes a site's atoms differ, the largest is given. An NQR line leaves out the hyperfine field of that order, which would split it.", "The remaining notes are on the crystal's structure and ground state.", "Without a U, r²SCAN+rVV10 can turn an insulating oxide or halide with moments into a metal."], "caution": "Some of these results are doubtful; see the notes after them.", "values": {"sites": {"Cu": {"Vzz_1e21_V_per_m2": -2.83, "asymmetry": 0.53, "Vzz_axis": "at 88° to its shortest bond (to F)", "isotope": "63Cu", "quadrupole_coupling_size_MHz": 15.1, "highest_NQR_line_MHz": 7.88}, "Se": {"Vzz_1e21_V_per_m2": 33.1, "asymmetry": 0.74}, "F": {"Vzz_1e21_V_per_m2": 4.19, "asymmetry": 0.84}}}, "structure": {"cell": {"a": 10.19, "b": 3.186, "c": 6.666, "beta": 118.82}, "sites": [["Cu", "4i", 0.0908, 0, 0.3851], ["Se", "4i", 0.436, 0, 0.1057], ["F", "4i", 0.3118, 0, 0.4012]], "relaxed_in": "r²SCAN+rVV10", "starting_structure": "a calculated one from the Alexandria database"}, "ground_state": {"method": "r²SCAN+rVV10", "program": "dft", "energy_above_hull_meV_per_atom": 84, "magnetic_order": "antiferromagnetic"}, "notes_on_the_results": {"notes": ["By Löwdin's projections, Cu's d orbitals hold 9.59 electrons, and dxy + dx²−y² − (dxz + dyz)/2 − dz² is −0.25, with z along the axis of Vzz. These counts move charge from anions to cations, so they compare only between sites with like neighbours, and to about 0.03 electron. A positive imbalance makes Vzz more positive, but uneven p orbitals, which aren't counted, often outweigh it.", "At Se and F, a coarser mesh of k-points may change the gradient by up to a quarter, or by 0.04 × 10²¹ V/m² where it is small.", "Where the asymmetry is near 1, Vzz's sign and axis say little.", "The remaining notes are on the crystal's structure and ground state.", "DFT often gives a metal weak moments that the real one lacks, so this one's may not be real."]}, "run_times": {"this_property": ["r²SCAN+rVV10 single point with electric field gradients, 2 runs (12 atoms, spin-polarised): 61 s (448 k-points) and 2.0 min (960 k-points) on 16 vCPUs.", "r²SCAN+rVV10 single point (12 atoms, 480 k-points, spin-polarised): 98 s on 16 vCPUs (AMD EPYC).", "Together these used 75 vCPU-minutes."]}}